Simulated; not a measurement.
{"material": "amorphous SiO₂/largely crystalline HfO₂ with an oxide layer of 50% Al and 50% Ca", "family": "dipole layers between amorphous silica and largely crystalline hafnia", "design": {"dopant": "Ca", "codopant": "Al", "share": 50}, "added_cations_1e14_per_cm2": {"Al": 3.63, "Ca": 3.63}, "method": "Learned potentials made this structure. NEP89 quenched the two films, and PET-MAD relaxed them, and then, with every mass set to 25 u, melted the middle of the stack at 5000 K, held it at 3200 K for 4.5 ps, cooled it to 1400 K in 9 ps and then to 100 K, and relaxed it. r²SCAN at 500 eV (PAW, Γ point, dipole correction) then relaxed it for up to 12 steps, towards 0.12 eV/Å. Atoms tagged 0 stayed where the potentials put them, and those tagged 2 moved as one body. The undoped stacks' and crystalline oxides' values were calculated beforehand in the DFT code, with the same PAW files. A threshold shift is the vacuum step of a blank, which is the same stack with a layer of HfO₂, less this stack's.", "check_against_measurements": "This method missed its check: for six elements, differences between mean shifts were 0.32 V off, where 0.25 was allowed and predicting no change gives 0.44. That supports a large change's direction, and not its size. The other quantities are unchecked. Measured with Al alone, in other stacks: +40 mV for each 10¹⁴/cm² (Suarez-Segovia et al., IEEE Electron Device Letters), and +0.12 V for 0.56 nm of its oxide (Zheng et al., IEEE Transactions on Electron Devices, 2022). No measured shift was compared for Ca.", "limits": "There is no silicon channel, gate metal or fixed charge, and the layer was put at the interface by hand. The potentials have no explicit long-range electrostatics. PET-MAD's energies favour large dipoles more than r²SCAN's do, so it probably exaggerates differences between layers. The slab's free faces can set its gap. The melt's height is fixed by an assumed volume for each oxide, which the added thickness mostly repeats.", "note": "This is one small glass. Its step scatters from glass to glass by 0.6 to 1.2 V, depending on the layer, so only the mean of many is a prediction. A state's shares are as the DFT code divides it among the atoms, and another division would give other shares.", "zero_of_the_shifts": "The blank only adds HfO₂ to HfO₂, which should shift nothing, yet its vacuum step lies 0.26 ± 0.05 V from that of the stack with no layer, for an unknown cause. So the zero of these shifts is unsure by about that much, and those from the blank were mostly more negative than the measured ones.", "threshold_shift_of_all_cells_V": {"mean": -0.407, "standard_error": 0.08, "cells": 128, "mean_from_the_stack_with_no_layer": -0.143}, "r2SCAN": {"vacuum_step_hafnia_less_silica_eV": -0.288, "slab_gap_eV": 4.325, "highest_filled_state_shares": {"O": 0.96, "Si": 0.01, "Hf": 0.02, "Al": 0.01, "Ca": 0.01}, "lowest_empty_state_shares": {"O": 0.62, "Si": 0.16, "Hf": 0.14, "Al": 0.01, "Ca": 0.07}, "threshold_shift_V": -1.334, "largest_force_left_eV_per_angstrom": 0.109, "dopants": {"Al": {"effective_coordination_number": 4.41, "oxygen_bond_angstrom": 1.835, "share_of_its_oxygens_on_Si": 0.06, "share_of_its_oxygens_on_Hf": 0.94}, "Ca": {"effective_coordination_number": 4.49, "oxygen_bond_angstrom": 2.33, "share_of_its_oxygens_on_Si": 0.33, "share_of_its_oxygens_on_Hf": 0.73}}, "Si_O_Si_bridges": 45, "oxygens_on_one_Si": 6, "O_O_bonds": 0}, "structure_from_the_learned_potentials": {"cell_angstrom": [10.5, 10.5, 28.0], "elements": "O Si O Si O O O Si Si Si Si O O O O O O O Si O O O O O O O O Si Si O O O Si Si Si Si O O O O O Si O Si Si O O Si O O O Si Si Si O O Si O O O O O O O O O O Si Si O O Si O O O O Hf O Hf O Hf O O O O O O O Hf O O O O Hf O Hf Hf Hf Hf Hf O O O O O O O O Hf Hf O O O O O O O O Hf Hf O O Hf O Hf O O Hf O Hf O Hf O O Hf O Hf O Hf Hf O Hf O O Al O Al O Ca O O O Ca Ca O O O Al Ca O Al O", "tags": "111000110111011110001100110111010010110011110001111000000001000001000001122112111111121221121221221122221211112111222112122222222112112122121122111111111111111111", "positions_angstrom": [[8.029, 5.367, 11.879], [2.606, 4.056, 13.962], [6.19, 2.708, 9.18], [8.991, 2.382, 6.166], [5.299, 9.043, 7.065], [9.316, 6.219, 5.08], [3.806, 8.712, 11.463], [8.199, 0.549, 11.764], [4.609, 7.704, 7.648], [1.95, 4.96, 11.171], [5.004, 3.29, 10.072], [2.153, 0.18, 10.401], [9.418, 9.768, 7.428], [2.927, 0.226, 12.939], [7.001, 5.494, 9.512], [2.85, 6.339, 11.145], [4.416, 4.748, 9.525], [3.86, 3.095, 7.954], [1.38, 1.75, 6.525], [6.755, 5.609, 5.073], [2.461, 3.914, 12.278], [4.462, 7.566, 9.247], [10.026, 8.776, 5.079], [5.055, 3.831, 5.814], [5.835, 3.938, 11.398], [8.066, 1.233, 10.224], [8.08, 2.36, 7.52], [4.165, 7.273, 10.815], [9.495, 5.946, 11.315], [9.474, 7.518, 11.675], [10.437, 7.407, 7.278], [7.016, 10.06, 12.283], [5.292, 5.45, 5.746], [2.692, 6.386, 6.097], [2.854, 1.121, 9.283], [8.342, 5.941, 8.706], [5.532, 6.598, 11.469], [9.559, 5.624, 9.71], [0.071, 2.704, 6.439], [8.96, 0.892, 5.462], [1.935, 4.391, 9.623], [2.59, 9.79, 11.715], [0.455, 5.383, 11.768], [10.311, 8.834, 11.215], [9.948, 10.167, 5.93], [8.339, 5.241, 7.265], [8.464, 3.611, 5.247], [7.352, 1.64, 8.823], [8.397, 1.658, 12.894], [1.266, 8.796, 11.974], [3.163, 2.662, 14.557], [4.161, 2.634, 6.432], [5.199, 0.071, 7.58], [8.218, 5.172, 5.646], [0.951, 0.298, 5.927], [2.693, 2.35, 5.76], [10.4, 7.28, 5.647], [2.547, 5.174, 7.19], [3.906, 0.121, 8.559], [10.45, 8.703, 9.602], [8.208, 7.57, 8.547], [5.4, 6.366, 7.113], [3.919, 6.022, 5.063], [6.625, 0.3, 8.288], [1.715, 1.569, 8.089], [3.779, 2.2, 10.225], [4.995, 1.237, 6.454], [9.597, 8.398, 8.278], [3.162, 4.442, 8.518], [3.12, 7.67, 6.991], [1.366, 6.71, 5.246], [6.578, 5.414, 11.062], [8.098, 9.954, 18.887], [1.836, 9.789, 22.933], [1.837, 6.291, 22.937], [7.816, 4.397, 17.326], [1.48, 5.902, 17.628], [1.835, 2.789, 22.933], [3.756, 0.652, 14.718], [0.229, 6.358, 19.23], [4.076, 0.883, 18.713], [2.58, 4.145, 18.182], [2.825, 9.531, 18.511], [5.396, 6.334, 19.346], [5.424, 9.781, 19.209], [4.241, 4.542, 20.924], [2.191, 10.327, 15.694], [9.491, 4.547, 20.922], [2.987, 8.04, 22.509], [2.981, 6.413, 18.87], [0.131, 9.785, 19.266], [9.495, 8.039, 20.924], [0.254, 4.142, 17.19], [2.984, 1.04, 22.506], [6.762, 1.042, 21.12], [8.637, 7.779, 15.653], [0.401, 9.789, 21.404], [5.652, 6.291, 21.408], [4.116, 8.054, 18.832], [9.314, 8.141, 18.752], [9.488, 1.046, 20.921], [1.516, 4.542, 21.119], [9.528, 9.793, 22.872], [9.526, 2.794, 22.873], [7.039, 6.551, 15.585], [9.529, 6.291, 22.879], [5.759, 1.274, 14.259], [7.409, 1.416, 17.329], [1.192, 10.177, 17.363], [9.236, 4.653, 18.792], [6.766, 4.543, 21.118], [2.287, 1.461, 18.028], [0.147, 2.826, 19.332], [5.215, 7.867, 17.202], [4.238, 1.041, 20.923], [7.088, 6.291, 22.936], [4.278, 9.792, 22.881], [7.681, 8.099, 17.486], [6.618, 9.95, 17.388], [8.233, 1.042, 22.505], [10.132, 8.849, 16.872], [4.278, 6.289, 22.877], [8.238, 8.04, 22.507], [1.521, 8.041, 21.117], [2.984, 4.539, 22.507], [7.085, 2.793, 22.934], [6.768, 8.04, 21.119], [5.648, 2.792, 21.407], [7.087, 9.79, 22.934], [9.08, 1.214, 18.847], [10.307, 1.256, 17.197], [5.649, 9.79, 21.408], [8.11, 6.299, 19.152], [9.642, 6.315, 16.949], [0.398, 2.792, 21.404], [5.39, 4.49, 17.729], [8.236, 4.542, 22.507], [1.512, 1.04, 21.117], [9.779, 4.831, 15.418], [0.4, 6.292, 21.408], [5.349, 2.441, 19.168], [6.694, 6.167, 17.645], [4.243, 8.047, 20.926], [4.275, 2.791, 22.876], [1.304, 2.888, 17.997], [8.552, 3.492, 14.844], [6.342, 10.132, 13.922], [2.141, 6.963, 16.166], [4.604, 7.176, 15.145], [1.079, 4.47, 14.542], [9.572, 10.168, 11.639], [3.441, 5.437, 14.148], [6.813, 3.09, 13.485], [8.832, 1.333, 15.291], [9.721, 6.626, 14.393], [7.571, 9.666, 15.281], [4.86, 9.321, 14.417], [6.671, 3.072, 18.046], [1.472, 6.843, 14.01], [8.071, 2.941, 19.251], [4.095, 4.895, 18.961], [4.866, 0.486, 16.928]]}, "structure_after_r2SCAN": {"cell_angstrom": [10.5, 10.5, 28.0], "elements": "O Si O Si O O O Si Si Si Si O O O O O O O Si O O O O O O O O Si Si O O O Si Si Si Si O O O O O Si O Si Si O O Si O O O Si Si Si O O Si O O O O O O O O O O Si Si O O Si O O O O Hf O Hf O Hf O O O O O O O Hf O O O O Hf O Hf Hf Hf Hf Hf O O O O O O O O Hf Hf O O O O O O O O Hf Hf O O Hf O Hf O O Hf O Hf O Hf O O Hf O Hf O Hf Hf O Hf O O Al O Al O Ca O O O Ca Ca O O O Al Ca O Al O", "tags": "111000110111011110001100110111010010110011110001111000000001000001000001122112111111121221121221221122221211112111222112122222222112112122121122111111111111111111", "positions_angstrom": [[8.022, 5.446, 11.848], [2.796, 4.282, 13.843], [6.19, 2.689, 9.212], [8.991, 2.382, 6.166], [5.299, 9.043, 7.065], [9.316, 6.219, 5.08], [3.825, 8.757, 11.464], [8.33, 0.648, 11.626], [4.609, 7.704, 7.648], [1.953, 5.026, 11.112], [5.002, 3.301, 10.087], [2.132, 0.18, 10.35], [9.418, 9.768, 7.428], [3.011, 0.383, 12.812], [6.983, 5.514, 9.483], [2.816, 6.429, 11.046], [4.417, 4.753, 9.512], [3.86, 3.095, 7.954], [1.38, 1.75, 6.525], [6.755, 5.609, 5.073], [2.571, 4.024, 12.188], [4.483, 7.606, 9.237], [10.026, 8.776, 5.079], [5.055, 3.831, 5.814], [5.843, 3.995, 11.376], [8.231, 1.289, 10.093], [8.08, 2.36, 7.52], [4.162, 7.328, 10.795], [9.507, 6.003, 11.289], [9.476, 7.591, 11.552], [10.437, 7.407, 7.278], [7.112, 10.18, 12.061], [5.292, 5.45, 5.746], [2.692, 6.386, 6.097], [2.856, 1.133, 9.272], [8.342, 5.941, 8.706], [5.524, 6.649, 11.441], [9.558, 5.617, 9.694], [0.071, 2.704, 6.439], [8.96, 0.892, 5.462], [1.919, 4.414, 9.587], [2.628, 9.867, 11.684], [0.466, 5.431, 11.718], [10.375, 8.884, 11.156], [9.948, 10.167, 5.93], [8.339, 5.241, 7.265], [8.464, 3.611, 5.247], [7.357, 1.648, 8.798], [8.521, 1.777, 12.733], [1.311, 8.845, 11.961], [3.342, 2.904, 14.466], [4.161, 2.634, 6.432], [5.199, 0.071, 7.58], [8.218, 5.172, 5.646], [0.951, 0.298, 5.927], [2.693, 2.35, 5.76], [10.4, 7.28, 5.647], [2.547, 5.174, 7.19], [3.906, 0.121, 8.559], [10.519, 8.725, 9.548], [8.208, 7.57, 8.547], [5.4, 6.366, 7.113], [3.919, 6.022, 5.063], [6.625, 0.3, 8.288], [1.715, 1.569, 8.089], [3.773, 2.21, 10.217], [4.995, 1.237, 6.454], [9.597, 8.398, 8.278], [3.162, 4.442, 8.518], [3.12, 7.67, 6.991], [1.366, 6.71, 5.246], [6.566, 5.47, 11.031], [8.271, 10.299, 18.56], [2.013, 10.16, 22.607], [2.014, 6.662, 22.612], [8.024, 4.745, 16.985], [1.693, 6.239, 17.342], [2.011, 3.159, 22.608], [3.94, 0.887, 14.563], [0.418, 6.729, 18.904], [4.254, 1.247, 18.403], [2.777, 4.481, 17.887], [3.004, 9.893, 18.245], [5.588, 6.69, 19.014], [5.603, 10.147, 18.891], [4.418, 4.912, 20.598], [2.356, 10.56, 15.452], [9.668, 4.917, 20.597], [3.164, 8.41, 22.183], [3.182, 6.756, 18.567], [0.296, 10.14, 18.954], [9.671, 8.409, 20.598], [0.438, 4.499, 16.93], [3.16, 1.41, 22.18], [6.939, 1.412, 20.795], [8.834, 8.082, 15.35], [0.578, 10.16, 21.078], [5.829, 6.661, 21.082], [4.293, 8.418, 18.52], [9.498, 8.487, 18.439], [9.664, 1.416, 20.595], [1.693, 4.912, 20.793], [9.704, 10.164, 22.546], [9.702, 3.164, 22.548], [7.212, 6.89, 15.274], [9.706, 6.661, 22.554], [5.892, 1.509, 13.968], [7.572, 1.756, 17.013], [1.363, 10.513, 17.108], [9.418, 4.996, 18.494], [6.943, 4.913, 20.792], [2.466, 1.81, 17.713], [0.319, 3.174, 19.015], [5.427, 8.26, 16.907], [4.414, 1.411, 20.598], [7.265, 6.661, 22.611], [4.455, 10.162, 22.556], [7.879, 8.429, 17.172], [6.791, 10.25, 17.088], [8.41, 1.412, 22.18], [10.313, 9.192, 16.557], [4.455, 6.659, 22.551], [8.414, 8.411, 22.182], [1.698, 8.411, 20.792], [3.16, 4.909, 22.182], [7.262, 3.163, 22.609], [6.945, 8.41, 20.794], [5.825, 3.163, 21.082], [7.264, 10.16, 22.608], [9.236, 1.571, 18.537], [10.488, 1.601, 16.905], [5.826, 10.16, 21.083], [8.296, 6.641, 18.845], [9.794, 6.664, 16.647], [0.575, 3.162, 21.079], [5.582, 4.848, 17.388], [8.412, 4.912, 22.181], [1.689, 1.411, 20.791], [9.931, 5.118, 15.184], [0.577, 6.662, 21.082], [5.518, 2.816, 18.827], [6.891, 6.519, 17.347], [4.42, 8.417, 20.601], [4.452, 3.161, 22.55], [1.491, 3.235, 17.701], [8.804, 3.716, 14.57], [6.492, 10.372, 13.697], [2.371, 7.304, 15.899], [4.819, 7.438, 14.884], [1.288, 4.753, 14.405], [9.693, 10.244, 11.578], [3.654, 5.655, 13.926], [6.998, 3.296, 13.36], [9.09, 1.556, 15.027], [9.907, 6.875, 14.107], [7.758, 9.976, 15.007], [5.03, 9.567, 14.218], [6.854, 3.421, 17.707], [1.682, 7.074, 13.79], [8.229, 3.303, 18.935], [4.292, 5.238, 18.644], [5.017, 0.809, 16.606]]}, "run_times": ["melt and quench of 2 cells with the learned potential PET-MAD, 64 runs (162 atoms): 1,917 to 4,628 s each on 4 vCPUs (AMD EPYC, Intel Xeon).", "r²SCAN relaxation, 128 runs (162 atoms): 103 to 1,247 s each on 16 vCPUs (AMD EPYC, Intel Xeon).", "HSE06 single point, 4 runs (162 atoms): 404 to 486 s each on 16 vCPUs (AMD EPYC)."]}